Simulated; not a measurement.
{"formula": "Sn5AsSe4", "space_group": "I4/m", "property": "orbital make-up of the electronic states", "method": {"name": "r²SCAN+rVV10, with Löwdin's projections of the states", "program": "our DFT code", "known_error": "In our tests on 61 crystals, our DFT code and VASP agreed within 0.05 eV on a centre and 1 point on a share nine times in ten, but another choice of orbitals often changes a share by 10 to 60% of itself, and typically moves a centre by 0.1 eV, or by 0.3 for an early metal's d and 0.7 for a metal's p."}, "notes": ["Our DFT code projects the states on free atoms' orbitals, made orthogonal by Löwdin's method, and our own script averages over energy, so counts and shares are approximate.", "A shell's centre is the mean energy of the middle 80% of its filled states, over all its element's atoms, and its marks are the means around their 10% and 90% points. Its count includes its share of the bonds, so a formally empty shell has one too.", "Energies are from the Fermi level, and states are counted down to −17 eV. A shell may have gaps between its marks, so its centre is a mean and needn't be a level. Weight in a distant band can pull a mark far out, and the centre too.", "Densities of states are of both spins, and are converged to about 5%, except beside narrow peaks and in dips. Those at the Fermi level are averaged over about 0.1 eV, so beside a steep edge they take in its tail.", "The rest of the states lies in shells that aren't named, such as most elements' outer s, or in no orbital, as between the atoms.", "These states are calculated without spin–orbit coupling, which would split Se 4p and Sn 5p."], "values": {"filled_shells": {"Sn 5s": {"electrons_per_atom": 1.8, "centre_eV": -6.15, "lower_mark_eV": -9.4, "upper_mark_eV": -0.9}, "Sn 5p": {"electrons_per_atom": 1.8, "centre_eV": null, "lower_mark_eV": null, "upper_mark_eV": -1.0}, "As 4s": {"electrons_per_atom": 1.7, "centre_eV": -10.79, "lower_mark_eV": -11.6, "upper_mark_eV": -5.6}, "As 4p": {"electrons_per_atom": 3.7, "centre_eV": -3.09, "lower_mark_eV": -7.5, "upper_mark_eV": -0.6}, "Se 4p": {"electrons_per_atom": 4.5, "centre_eV": -3.41, "lower_mark_eV": -6.8, "upper_mark_eV": -1.2}}, "states_at_the_fermi_level_per_eV_per_atom": 0.3, "mean_states_per_eV_per_atom_in_ranges_from_the_fermi_level": {"−1.5 to 0 eV": 0.41, "−0.3 to 0 eV": 0.36, "0 to 0.3 eV": 0.24, "0 to 1.5 eV": 0.2}, "shares_at_the_fermi_level_percent": {"Se 4p": 29, "Sn 5p": 25, "Sn 5s": 24, "As 4p": 16, "As 4s": 1, "the rest": 5}, "states_at_the_fermi_level_per_eV_per_atom_of_its_element": {"Sn 5s": 0.14, "Sn 5p": 0.15, "As 4s": 0.032, "As 4p": 0.49, "Se 4p": 0.21}}, "structure": {"cell": {"a": 9.389, "c": 5.896}, "sites": [["Sn", "2a", 0, 0, 0], ["Sn", "8h", 0.2102, 0.4019, 0], ["As", "2b", 0, 0, 0.5], ["Se", "8h", 0.1016, 0.702, 0]], "relaxed_in": "r²SCAN+rVV10", "starting_structure": "a calculated one from the Alexandria database"}, "ground_state": {"method": "r²SCAN+rVV10", "program": "our DFT code", "energy_above_hull_meV_per_atom": 50, "magnetic_order": "none"}, "notes_on_the_results": {"notes": ["Part of Sn 5p lies far down, among the s bands, which pull its lower mark down to −12.6 eV, and can pull its centre too, which comes out at −4.32 eV, so neither is given as a value.", "Within 1.5 eV of the Fermi level the density of states, per eV and atom and averaged over about 0.1 eV, is highest (0.58) at −0.60 eV. Within 1.5 eV of the Fermi level it is lowest (0.010) at +0.60 eV."]}, "run_times": {"this_property": ["Our DFT code, r²SCAN+rVV10 single point with density of states (10 atoms, 7×7×7 k-mesh, 13×13×13 k-mesh for the density of states): 44 s on 16 vCPUs (AMD EPYC)."]}}